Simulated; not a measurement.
{"formula": "BaMg3TiN4", "space_group": "Cm", "property": "elastic stiffness", "method": {"name": "r²SCAN, from the stresses under strains of about 1% with the atoms relaxed, at 0 K", "program": "dft", "known_error": "In our tests of r²SCAN on semiconductors and insulators without moments, the bulk modulus was typically 6% from the measured one (167 crystals), and the shear modulus 4%, mostly too high (57)."}, "notes": ["The constants are the independent ones, in Voigt's notation, with x along a and y in the plane of a and b.", "The first three moduli are a polycrystal's, as Hill's means of Reuss's and Voigt's bounds, and they give the sound speeds and the Debye temperature. The hydrostatic bulk modulus is a single crystal's, in the limit of zero pressure. The minimum conductivity is Cahill's estimate of what vibrations alone would carry in the same solid fully disordered, at high temperature, and isn't the crystal's.", "An elastically stable crystal can still have unstable vibrations.", "The remaining notes are on the crystal's structure and ground state.", "The gap in r²SCAN is typically 20 to 30% too narrow, by our tests."], "values": {"bulk_modulus_GPa": 114, "shear_modulus_GPa": 70.0, "young_modulus_GPa": 174, "poisson_ratio": 0.24, "elastically_stable": true, "elastic_constants_GPa": {"C11": 181, "C12": 84.7, "C13": 59.7, "C22": 220, "C23": 79.1, "C33": 186, "C44": 73.2, "C55": 75.8, "C66": 84.9, "C15": 0.5, "C25": -2.6, "C35": -11.6, "C46": -3.7}, "density_g_per_cm3": 4.16, "hydrostatic_bulk_modulus_GPa": 112, "bulk_modulus_bounds_GPa": [112, 115], "shear_modulus_bounds_GPa": [69.0, 71.0], "universal_anisotropy_index": 0.17, "bulk_over_shear_modulus": 1.62, "young_moduli_along_x_y_z_GPa": [143, 165, 150], "linear_compressibilities_along_x_y_z_per_TPa": [3.46, 1.97, 3.47], "longitudinal_sound_speed_km_per_s": 7.05, "transverse_sound_speed_km_per_s": 4.1, "mean_sound_speed_km_per_s": 4.55, "debye_temperature_K": 563, "minimum_lattice_thermal_conductivity_W_per_m_K": 1.5}, "structure": {"cell": {"a": 11.807, "b": 3.516, "c": 8.434, "beta": 134.28}, "sites": [["Ba", "2a", 0, 0, 0], ["Mg", "2a", 0.1848, 0, 0.5553], ["Mg", "2a", 0.3748, 0, 0.1948], ["Mg", "2a", 0.651, 0, 0.8303], ["Ti", "2a", 0.8204, 0, 0.4572], ["N", "2a", 0.2541, 0, 0.8546], ["N", "2a", 0.4044, 0, 0.6183], ["N", "2a", 0.62, 0, 0.3696], ["N", "2a", 0.7781, 0, 0.1967]], "relaxed_in": "r²SCAN", "starting_structure": "a calculated one, made by putting other elements into a structure from the Materials Project or the Crystallography Open Database and relaxing it with the learned potential PET-OMat"}, "ground_state": {"method": "r²SCAN", "program": "dft", "energy_above_hull_meV_per_atom": 0, "magnetic_order": "none"}, "run_times": {"this_property": ["r²SCAN relaxation in a fixed cell for the elastic constants, 9 runs (9 atoms, 160 k-points): from 9 s (3 steps) to 22 s (4 steps) on 16 vCPUs (AMD EPYC), summing to 2.2 min."]}}